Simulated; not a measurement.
{"formula": "Rb12Au6O", "space_group": "R-3", "property": "relaxed structure and formation energy", "method": {"name": "r²SCAN", "program": "our DFT code", "known_error": "On alloys and other crystals with few anions or none in our tests, it missed measured formation enthalpies by 0.05 eV per atom and volumes by 1.5% on average. Its competing phases and elements may have used any of our builds. Put on one zero, their energies agreed within 0.13 meV per atom in nine of ten, but about one magnetic run in fifty ended in another state."}, "notes": ["A learned potential took the relaxation's first steps, and DFT finished it. No distortion of lower symmetry was looked for, except any that an order of spins or orbitals brings, so the crystal may be unstable against one.", "The values with spin–orbit coupling rest on a further run, with no atom moved. All the others leave it out. In our tests on six compounds, our DFT code and VASP differed by 0.01 eV per atom on average in the coupling's effect on the formation energy.", "The hull is built from a list of measured and predicted phases of these elements, in the same method. Most of those were relaxed by a learned potential and then loosely by DFT, which in a few left the potential's cell as it was.", "In our tests the cohesive energies of 22 transition metals missed by 0.4 eV per atom on average, and a compound carries its elements' errors in proportion.", "The states at the Fermi level are averaged over about 0.1 eV.", "A label such as Rb1 counts that element's sites, in the structure's order.", "The formation energy is relative to bcc Rb, fcc Au and O₂ molecules.", "Our list of phases has no other structure of this formula, so none was compared."], "values": {"formation_energy_eV_per_atom": -0.332, "energy_above_hull_meV_per_atom": 56, "cohesive_energy_eV_per_atom": 2.03, "band_gap_eV": 0.0, "states_at_fermi_level_per_eV_per_atom": 0.69, "unenhanced_sommerfeld_coefficient_mJ_per_K2_per_mol_of_atoms": 1.63, "density_g_per_cm3": 4.32, "volume_Å3_per_atom": 45.0, "magnetic_order": "none", "formation_energy_with_spin_orbit_eV_per_atom": -0.299, "band_gap_with_spin_orbit_eV": 0.0, "states_at_fermi_level_with_spin_orbit_per_eV_per_atom": 0.71, "dimensions_of_bonding": 3, "is_polar": false, "nearest_neighbours_Å": {"Rb–O": 2.78, "Rb–Au": 3.38}, "neighbours": {"Rb1": "4 Au at 3.38 to 3.63 Å and 3 Rb (1 at 4.08 and 2 at 4.09 Å)", "Rb2": "1 O at 2.78 Å and 3 Au (1 at 3.56, 1 at 3.62 and 1 at 3.67 Å)", "Au": "7 Rb at 3.38 to 3.67 Å", "O": "6 Rb at 2.78 Å [ORb₆ octahedron, angles 87 to 93°]"}, "shortest_distances_of_other_pairs_Å": {"Rb–Rb": 3.82}, "lowest_mixture_of_other_formulas": [{"formula": "Rb5Au4", "space_group": "P2_1/c", "share_of_atoms": 0.711, "formation_energy_eV_per_atom": -0.299, "structure_is_by_analogy": true}, {"formula": "Rb9O2", "space_group": "P2_1/m", "share_of_atoms": 0.289, "formation_energy_eV_per_atom": -0.607, "structure_is_from": "the Materials Project"}], "energy_above_that_mixture_meV_per_atom": 56}, "structure": {"cell": {"a": 14.704, "c": 13.698}, "sites": [["Rb", "18f", 0.0344, 0.2162, 0.3967], ["Rb", "18f", 0.0555, 0.1793, 0.8897], ["Au", "18f", 0.0502, 0.4399, 0.3122], ["O", "3a", 0, 0, 0]], "relaxed_in": "r²SCAN", "before_relaxation": {"source": "a calculated one from the Alexandria database", "space_group": "R-3", "cell": {"a": 14.989, "c": 13.974}, "sites": [["Rb", "18f", 0.0324, 0.2143, 0.396], ["Rb", "18f", 0.0518, 0.1785, 0.8907], ["Au", "18f", 0.0523, 0.4396, 0.3142], ["O", "3a", 0, 0, 0]]}}, "notes_on_the_results": {"notes": ["No lower state came from starting with parallel spins. The relaxation ended with a net 0.41 μB in its cell of 19 atoms, which counts as only a trace, so the final run had no spin."]}, "run_times": {"relaxation_and_ground_state": ["The learned potential PET-MAD, first guess at the structure, which DFT may not use (19 atoms): 18 s on 4 vCPUs (AMD EPYC).", "Our DFT code, r²SCAN single point, 4 runs (19 atoms): from 13 s (54 k-points, light settings) to 30 s (54 k-points, spin-polarised, light settings) on 16 vCPUs (Intel Xeon), summing to 85 s.", "Our DFT code, r²SCAN relaxation, 2 runs (19 atoms): 22 s (5×5×5 k-mesh, 2 steps) and 85 s (54 k-points, spin-polarised, 5 steps) on 16 vCPUs (Intel Xeon).", "Our DFT code, r²SCAN single point with band energies (19 atoms, 4×4×4 k-mesh, bands at 70 k-points): 56 s on 16 vCPUs (Intel Xeon).", "Our DFT code, r²SCAN single point with density of states (19 atoms, 3×3×3 k-mesh, 6×6×6 k-mesh for the density of states): 19 s on 16 vCPUs (Intel Xeon).", "Our DFT code, r²SCAN+SOC single point with density of states (19 atoms, 3×3×3 k-mesh, 6×6×6 k-mesh for the density of states): 58 s on 16 vCPUs (Intel Xeon).", "Together these used 88 vCPU-minutes."]}}